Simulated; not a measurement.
{"formula": "RbIn3Cr2O8(OH)6", "space_group": "R-3m", "property": "refractive index and optical absorption", "method": {"name": "r²SCAN by independent particles, moved to HSE06's gap, without excitons, local fields, phonons or spin–orbit coupling", "program": "dft", "known_error": "In our tests on 54 crystals with direct gaps over 1.2 eV, it missed the refractive index measured below the gap by 3% on average, while Abbe numbers were about a quarter too high, and absorption near the edge was often only half the measured."}, "notes": ["The chromate ion also absorbs light below this gap, by an excitation within the ion, so the gap is no edge of absorption. The onsets and the Abbe number are then too high, and the index too low.", "The onsets share the error of HSE06's gap. We have no test on chromates, and in our tests on 35 oxides of other early transition metals with wide gaps, HSE06 lay 1.0 eV above the measured edge of absorption on average.", "The remaining notes are on the crystal's structure and ground state.", "In a chromate or an alkali metal's vanadate, the gap in r²SCAN can be too wide, as four were by 15 to 23% in our tests."], "values": {"refractive_index_at_long_wavelengths": 1.86, "electronic_permittivity": 3.45, "refractive_index_at_589_nm": 1.91, "refractive_index_at_589_nm_by_polarisation": {"across c": 1.9, "along c": 1.94}, "birefringence_at_long_wavelengths": 0.04, "birefringence_at_589_nm": 0.046, "abbe_number": 20, "onset_of_direct_absorption_at_1_per_μm_eV": 4.12, "onset_above_band_gap_eV": 0.03, "onset_of_direct_absorption_at_10_per_μm_eV": 4.38, "direct_absorption_at_589_nm_per_μm": 0, "efficiency_of_an_ideal_solar_cell_0.5_μm_thick_by_direct_absorption_percent": 0.0}, "structure": {"cell": {"a": 7.836, "c": 18.055}, "sites": [["Rb", "3a", 0, 0, 0], ["In", "9d", 0.5, 0, 0.5], ["Cr", "6c", 0, 0, 0.3142], ["O", "6c", 0, 0, 0.4041], ["O", "18h", 0.1137, 0.8863, 0.7181], ["O", "18h", 0.128, 0.872, 0.1349], ["H", "18h", 0.1385, 0.8615, 0.5512]], "relaxed_in": "r²SCAN", "starting_structure": "a calculated one from the Materials Cloud three-dimensional crystals database, as copied in the data set Massive Atomic Diversity"}, "ground_state": {"method": "r²SCAN", "program": "dft", "energy_above_hull_meV_per_atom": 1, "magnetic_order": "none"}, "notes_on_the_results": {"notes": ["Every transition is moved up by 1.13 eV, which makes the least direct gap 4.11 eV, as in HSE06. That is also its band gap, to within 0.02 eV.", "The transition across r²SCAN's least direct gap, at Γ, is weak: its Kane energy 2|p|²/m is 0.55 eV, as a mean over polarisations (0.83 across c and 0.00 along c). That is summed over the 2 transitions within about 0.03 eV of the lowest. The first transition at that point whose mean Kane energy is 1 eV or more lies 0.43 eV higher.", "Some polarisation reaches 1 per μm at 4.11 eV, and at 4.39 eV all of them do, a spread of 0.28 eV. By axis, it is first reached at 4.11 eV across c and 4.39 eV along c.", "Up to 11 eV, the mean ε₂, smoothed, has 5 peaks, of which the lowest in energy and the most prominent are 5.2 at 4.7 eV, 3.6 at 6.4 eV, 4.2 at 7.5 eV and 2.7 at 9.4 eV."]}, "run_times": {"this_property": ["HSE06 single point with band energies (26 atoms, 3×3×3 k-mesh, bands at 4 k-points): 31 s on 16 vCPUs (AMD EPYC).", "r²SCAN single point with independent-particle optics, 2 runs (26 atoms, 4×4×4 k-mesh): 22 s (1 k-point for the optics, 50 empty bands) and 5.7 min (82 empty bands) on 4 vCPUs (AMD EPYC).", "Together these used 32 vCPU-minutes."]}}